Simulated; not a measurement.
{"formula": "Ca2SnSe4", "space_group": "Pbam", "property": "refractive index and optical absorption", "method": {"name": "r²SCAN+rVV10 by independent particles, moved to HSE06's gap, without excitons, local fields, phonons or spin–orbit coupling", "program": "dft", "known_error": "In our tests on 54 crystals with direct gaps over 1.2 eV, it missed the refractive index measured below the gap by 3% on average, while Abbe numbers were about a quarter too high, and absorption near the edge was often only half the measured."}, "notes": ["Coordinates of k are in the reciprocal axes of the conventional cell."], "caution": "The crystal's structure or ground state is in some doubt; see the notes after the results.", "structure": {"cell": {"a": 7.417, "b": 11.839, "c": 4.124}, "sites": [["Ca", "4g", 0.0972, 0.3149, 0], ["Sn", "2b", 0, 0, 0.5], ["Se", "4g", 0.2383, 0.0517, 0], ["Se", "4h", 0.1245, 0.7928, 0.5]], "relaxed_in": "r²SCAN+rVV10", "starting_structure": "a calculated one from the Alexandria database"}, "values": {"refractive_index_at_long_wavelengths": 2.78, "electronic_permittivity": 7.74, "refractive_index_at_589_nm": 3.15, "refractive_index_at_589_nm_by_polarisation": {"along a": 3.1, "along b": 3.27, "along c": 3.08}, "birefringence_at_long_wavelengths": 0.197, "birefringence_at_589_nm": 0.192, "abbe_number": null, "onset_of_direct_absorption_at_1_per_μm_eV": 1.32, "onset_above_band_gap_eV": 0.5, "onset_of_direct_absorption_at_10_per_μm_eV": 2.14, "direct_absorption_at_589_nm_per_μm": 9.2, "efficiency_of_an_ideal_solar_cell_0.5_μm_thick_by_direct_absorption_percent": 17.1}, "ground_state": {"method": "r²SCAN+rVV10", "program": "dft", "energy_above_hull_meV_per_atom": 49, "magnetic_order": "none"}, "notes_on_the_results": {"notes": ["Every transition is moved up by 0.43 eV, which makes the least direct gap 0.91 eV, as in HSE06. The band gap in HSE06 is 0.82 eV, and without phonons nothing is absorbed between the two.", "The transition across r²SCAN+rVV10's least direct gap, at the zone-boundary point k = (0, 0, 0.5), is forbidden or nearly so: its Kane energy 2|p|²/m is under 0.01 eV. The first transition at that point whose mean Kane energy is 1 eV or more lies 2.21 eV higher.", "Direct absorption that is under 1 per μm, but can still matter in a thick piece, begins at the least direct gap of 0.91 eV.", "Some polarisation reaches 1 per μm at 1.28 eV, and at 1.58 eV all of them do, a spread of 0.30 eV. By axis, it is first reached at 1.58 eV along a, 1.28 eV along b and 1.50 eV along c.", "Up to 8 eV, the mean ε₂, smoothed by 0.1 eV, has peaks of 5.1 at 2.9 eV and 13 at 5.6 eV.", "Light of 589 nm lies above the direct gap, so the index there is the real part of a complex one, which we haven't tested and which can change fast with the wavelength. The mean index doesn't rise from 656 nm to 486, where it is 3.11 and 3.02, so it has no Abbe number.", "Sunlight (AM1.5G) offers 53.1 mA/cm² above the band gap of 0.82 eV, of which a film 500 nm thick on a mirror, with no reflection at its front, absorbs 35.2 by direct transitions. With only the radiative loss of a perfect absorber with that gap, a film's efficiency would be 17.1%.", "The onsets share the error of HSE06's gap. In our tests on 27 semiconductors to which it gave under 1 eV, HSE06 missed the measured gap by 0.2 eV on average.", "The remaining notes are on the crystal's structure and ground state.", "Another structure of this formula, one built by analogy with a form of Ca₂SiSe₄, in space group Pnma, lies 12 meV per atom below the crystal.", "In r²SCAN+rVV10, a gap as narrow as this crystal's is often half the real one, or less."]}, "run_times": {"this_property": ["HSE06 single point with band energies (14 atoms, 48 k-points, bands at 1 k-point): 63 s on 16 vCPUs (Intel Xeon).", "r²SCAN+rVV10 single point with independent-particle optics (14 atoms, 135 k-points, 184 bands, k·p interpolation between the k-points): 51 s on 16 vCPUs (Intel Xeon).", "r²SCAN+rVV10 single point with independent-particle optics (14 atoms, 135 k-points, 1 k-point for the optics, 38 empty bands): 14 s on 16 vCPUs (AMD EPYC).", "Together these used 34 vCPU-minutes."]}}